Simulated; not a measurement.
{"formula": "MgTiNi14", "space_group": "P4/mmm", "property": "Bader charges", "method": {"name": "r²SCAN, with Bader's analysis of the density", "program": "our DFT code", "known_error": "In our tests on over 100 crystals, our DFT code's and VASP's mean charges of an element differed by 0.01 e in the median, and by about 0.3 e at most, in perchlorates, where our DFT code's match a calculation with all the electrons."}, "notes": ["Sites are numbered by element in the order of the structure's list, and are given only where an element's atoms differ by 0.05 e or more.", "A Bader charge is not an oxidation state: in a salt it's usually smaller, and in an alloy it also counts how the atoms share the space.", "Our own script averages the atoms' charges, and gives any maximum of the density on a bond between two like atoms of a non-metal or metalloid to those atoms.", "Electrons between the atoms, as in an electride, count as an atom's unless the density has a maximum there.", "The remaining notes are on the crystal's structure and ground state.", "r²SCAN can give a metal moments that are too large, or that the real one lacks, and can choose the wrong order."], "values": {"mean_charges_e": {"Mg": 1.6, "Ti": 1.43, "Ni": -0.22}, "charges_of_unlike_sites_e": {"Ni1": -0.01, "Ni2": 0.07, "Ni3": -0.02, "Ni4": -0.51, "Ni5": -0.25}, "mean_basin_volumes_Å3": {"Mg": 4.7, "Ti": 8.9, "Ni": 11.7}}, "structure": {"cell": {"a": 4.994, "c": 7.09}, "sites": [["Mg", "1a", 0, 0, 0], ["Ti", "1c", 0.5, 0.5, 0], ["Ni", "1b", 0, 0, 0.5], ["Ni", "1d", 0.5, 0.5, 0.5], ["Ni", "2e", 0, 0.5, 0.5], ["Ni", "2f", 0, 0.5, 0], ["Ni", "8r", 0.2519, 0.2519, 0.2598]], "relaxed_in": "r²SCAN", "starting_structure": "a calculated one from the Alexandria database"}, "ground_state": {"method": "r²SCAN", "program": "our DFT code", "energy_above_hull_meV_per_atom": 51, "magnetic_order": "ferromagnetic"}, "run_times": {"this_property": ["Our DFT code, r²SCAN single point with Bader charges (16 atoms, 1,176 k-points, spin-polarised): 2.3 min on 16 vCPUs (Intel Xeon)."]}}